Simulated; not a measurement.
{"formula": "Mo4ZnAlC2", "space_group": "P-6m2", "property": "orbital make-up of the electronic states", "method": {"name": "r²SCAN, with Löwdin's projections of the states", "program": "our DFT code", "known_error": "In our tests on 61 crystals, our DFT code and VASP agreed within 0.05 eV on a centre and 1 point on a share nine times in ten, but another choice of orbitals often changes a share by 10 to 60% of itself, and typically moves a centre by 0.1 eV, or by 0.3 for an early metal's d and 0.7 for a metal's p."}, "notes": ["Our DFT code projects the states on free atoms' orbitals, made orthogonal by Löwdin's method, and our own script averages over energy, so counts and shares are approximate.", "A shell's centre is the mean energy of the middle 80% of its filled states, over all its element's atoms, and its marks are the means around their 10% and 90% points. Its count includes its share of the bonds, so a formally empty shell has one too.", "In our tests against measurement (in arXiv:1505.05245 and arXiv:2007.11150), r²SCAN put the d states of Zn and Cd 1.6 to 3.2 eV too high.", "Energies are from the Fermi level, and states are counted down to −17 eV. A shell may have gaps between its marks, so its centre is a mean and needn't be a level. Weight in a distant band can pull a mark far out, and the centre too.", "Densities of states are of both spins, and are converged to about 5%, except beside narrow peaks and in dips. Those at the Fermi level are averaged over about 0.1 eV, so beside a steep edge they take in its tail.", "The rest of the states lies in shells that aren't named, such as most elements' outer s, or in no orbital, as between the atoms. Most metals' empty p shells aren't projected on, so their neighbours' counts and shares take in part of that weight."], "structure": {"cell": {"a": 3.024, "c": 13.348}, "sites": [["Mo", "2g", 0, 0, 0.3388], ["Mo", "2h", "1/3", "2/3", 0.1622], ["Zn", "1a", 0, 0, 0], ["Al", "1d", "1/3", "2/3", 0.5], ["C", "2i", "2/3", "1/3", 0.2491]], "relaxed_in": "r²SCAN", "starting_structure": "a calculated one from the Open Quantum Materials Database"}, "values": {"filled_shells": {"Mo 4d": {"electrons_per_atom": 5.2, "centre_eV": -3.38, "lower_mark_eV": -7.7, "upper_mark_eV": -0.6}, "Zn 3d": {"electrons_per_atom": 9.9, "centre_eV": -7.03, "lower_mark_eV": -7.3, "upper_mark_eV": -6.6}, "Al 3p": {"electrons_per_atom": 2.1, "centre_eV": -3.68, "lower_mark_eV": -7.4, "upper_mark_eV": -1.5}, "C 2p": {"electrons_per_atom": 3.1, "centre_eV": -5.71, "lower_mark_eV": -7.1, "upper_mark_eV": -3.7}}, "states_at_the_fermi_level_per_eV_per_atom": 0.43, "mean_states_per_eV_per_atom_in_ranges_from_the_fermi_level": {"−1.5 to 0 eV": 0.48, "−0.3 to 0 eV": 0.54, "0 to 0.3 eV": 0.42, "0 to 1.5 eV": 0.7}, "shares_at_the_fermi_level_percent": {"Mo 4d": 88, "C 2p": 3, "Al 3p": 3, "the rest": 6}, "states_at_the_fermi_level_per_eV_per_atom_of_its_element": {"Mo 4d": 0.76, "Zn 3d": 0.013, "Al 3p": 0.097, "C 2p": 0.049}}, "ground_state": {"method": "r²SCAN", "program": "our DFT code", "energy_above_hull_meV_per_atom": 97, "magnetic_order": "none"}, "notes_on_the_results": {"notes": ["Within 1.5 eV of the Fermi level the density of states, per eV and atom and averaged over about 0.1 eV, is highest (1.19) at +1.20 eV. Within 1.5 eV of the Fermi level it is lowest (0.31) at −1.15 eV."]}, "run_times": {"this_property": ["Our DFT code, r²SCAN single point with density of states (8 atoms, 507 k-points, 3,125-point k-mesh for the density of states): 61 s on 4 vCPUs (AMD EPYC)."]}}